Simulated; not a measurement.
{"material": "amorphous SiO₂/largely crystalline HfO₂ with an oxide layer of 75% Nd and 25% Dy", "family": "dipole layers between amorphous silica and largely crystalline hafnia", "design": {"dopant": "Dy", "codopant": "Nd", "share": 75}, "added_cations_1e14_per_cm2": {"Dy": 1.81, "Nd": 5.44}, "method": "Learned potentials made this structure. NEP89 quenched the two films, and PET-MAD relaxed them, and then, with every mass set to 25 u, melted the middle of the stack at 5000 K, held it at 3200 K for 4.5 ps, cooled it to 1400 K in 9 ps and then to 100 K, and relaxed it. r²SCAN in our DFT code at 500 eV (PAW, Γ point, dipole correction) then relaxed it for up to 12 steps, towards 0.12 eV/Å. Atoms tagged 0 stayed where the potentials put them, and those tagged 2 moved as one body. The undoped stacks' and crystalline oxides' values were calculated beforehand in our DFT code, with the same PAW files. A threshold shift is the vacuum step of a blank, which is the same stack with a layer of HfO₂, less this stack's. The learned potential is poor for open 4f shells, so it melted Y in place of Dy, and only the DFT relaxation tells the two apart. There Dy is trivalent, with its 4f electrons held in the core, so their levels are left out of the gap. The learned potential is poor for open 4f shells, so it melted La in place of Nd, and only the DFT relaxation tells the two apart. There Nd is trivalent, with its 4f electrons held in the core, so their levels are left out of the gap.", "check_against_measurements": "This method missed its check: for six elements, differences between mean shifts were 0.32 V off, where 0.25 was allowed and predicting no change gives 0.44. That supports a large change's direction, and not its size. The other quantities are unchecked. Measured with Dy alone, in other stacks: about −0.25 V from a 1 nm cap, of which an unknown share reached the interface (Van Elshocht et al., Journal of Vacuum Science and Technology B 27, 209, 2009). No measured shift was compared for Nd.", "limits": "There is no silicon channel, gate metal or fixed charge, and the layer was put at the interface by hand. The potentials have no explicit long-range electrostatics. PET-MAD's energies favour large dipoles more than r²SCAN's do, so it probably exaggerates differences between layers. The slab's free faces can set its gap. The melt's height is fixed by an assumed volume for each oxide, which the added thickness mostly repeats.", "note": "This is one small glass. Its step scatters from glass to glass by 0.6 to 1.2 V, depending on the layer, so only the mean of many is a prediction. A state's shares are as our DFT code divides it among the atoms, and another division would give other shares.", "caution": "Some of these results are doubtful; see the notes after them.", "zero_of_the_shifts": "The blank only adds HfO₂ to HfO₂, which should shift nothing, yet its vacuum step lies 0.26 ± 0.05 V from that of the stack with no layer, for an unknown cause. So the zero of these shifts is unsure by about that much, and those from the blank were mostly more negative than the measured ones.", "threshold_shift_of_all_cells_V": {"mean": -0.584, "standard_error": 0.072, "cells": 128, "mean_from_the_stack_with_no_layer": -0.319}, "r2SCAN": {"vacuum_step_hafnia_less_silica_eV": -2.685, "slab_gap_eV": 3.026, "highest_filled_state_shares": {"Si": 0.03, "O": 0.95, "Hf": 0.0, "Nd": 0.0, "Dy": 0.01}, "lowest_empty_state_shares": {"Si": 0.0, "O": 0.41, "Hf": 0.59, "Nd": 0.0, "Dy": 0.0}, "threshold_shift_V": 1.177, "largest_force_left_eV_per_angstrom": 0.119, "dopants": {"Dy": {"effective_coordination_number": 5.04, "oxygen_bond_angstrom": 2.217, "share_of_its_oxygens_on_Si": 0.44, "share_of_its_oxygens_on_Hf": 0.33}, "Nd": {"effective_coordination_number": 5.31, "oxygen_bond_angstrom": 2.373, "share_of_its_oxygens_on_Si": 0.43, "share_of_its_oxygens_on_Hf": 0.43}}, "Si_O_Si_bridges": 42, "oxygens_on_one_Si": 12, "O_O_bonds": 0}, "structure_from_the_learned_potentials": {"cell_angstrom": [10.5, 10.5, 29.0], "elements": "Si O O O O O O Si O Si O O Si O Si Si O O O O O O O Si O Si Si Si O Si O O Si O Si O O O Si Si O O O O O O Si Si O O O O O O Si Si O O O O O Si Si O O O O Si O Si O Si O Hf Hf O Hf Hf Hf O O Hf Hf O O Hf Hf O Hf O O O O O O O Hf O Hf Hf O O O Hf O O O O O O Hf O O Hf O O O Hf O O O Hf O O O Hf O Hf O O O O O O O Hf Hf O Hf Hf O O O O O O O Nd Dy O O O O O Nd Nd O Nd Nd Dy O O O Nd", "tags": "00010101010100010110011010101001110000010110100111100011001011001011111012222121222122121121212221111221221122111111122222211221112121211221211111111111111111111111", "positions_angstrom": [[4.192, 7.309, 6.178], [10.113, 2.678, 6.855], [5.676, 0.878, 5.057], [5.602, 3.577, 10.697], [7.445, 2.252, 6.562], [6.211, 5.599, 12.307], [2.158, 2.069, 6.333], [5.674, 10.045, 10.874], [2.629, 6.923, 5.951], [0.775, 2.67, 12.232], [1.363, 6.406, 8.279], [5.748, 9.607, 12.43], [7.486, 5.762, 8.513], [6.693, 7.176, 8.4], [5.198, 10.013, 5.876], [8.431, 0.271, 9.71], [8.448, 8.192, 6.312], [7.699, 5.367, 10.055], [8.732, 7.578, 11.314], [10.499, 6.681, 5.911], [5.989, 3.708, 5.189], [2.103, 6.396, 10.874], [0.425, 8.184, 10.002], [3.377, 1.341, 7.129], [0.179, 8.661, 12.647], [1.363, 6.176, 6.651], [1.36, 1.427, 14.957], [5.959, 2.256, 5.939], [4.889, 2.465, 12.922], [1.162, 3.162, 7.015], [6.44, 9.789, 6.897], [10.225, 5.654, 10.245], [0.918, 6.651, 9.801], [9.531, 10.239, 10.784], [8.837, 1.728, 7.159], [5.156, 6.067, 5.819], [8.263, 9.516, 8.715], [6.666, 4.734, 7.559], [5.213, 7.354, 9.017], [2.291, 5.539, 12.24], [4.788, 8.552, 5.272], [3.27, 2.85, 10.627], [4.856, 6.053, 9.882], [4.737, 2.256, 7.039], [7.042, 0.328, 10.499], [1.644, 3.34, 8.57], [6.424, 5.077, 5.965], [6.533, 9.36, 13.821], [9.761, 2.592, 12.71], [1.651, 1.952, 13.44], [1.336, 4.227, 12.298], [8.926, 6.031, 7.829], [8.643, 1.626, 8.767], [3.774, 10.405, 6.545], [4.661, 2.364, 11.333], [8.862, 5.916, 11.082], [4.245, 7.67, 7.776], [7.83, 5.786, 5.464], [5.27, 8.739, 9.963], [1.404, 4.589, 6.328], [2.121, 6.458, 13.583], [9.958, 8.722, 11.204], [8.938, 6.659, 6.319], [8.978, 0.225, 6.547], [1.059, 2.654, 16.039], [2.813, 1.052, 8.626], [3.851, 5.035, 12.135], [2.174, 2.225, 9.647], [0.994, 1.943, 10.753], [5.238, 5.112, 11.148], [8.913, 5.307, 12.548], [8.029, 9.513, 7.105], [5.986, 9.541, 18.334], [9.525, 1.39, 23.517], [4.278, 9.224, 22.416], [0.779, 7.785, 23.94], [6.026, 1.389, 23.517], [0.778, 2.635, 18.18], [9.525, 6.64, 23.516], [4.274, 9.489, 20.268], [2.527, 8.107, 22.123], [7.775, 9.227, 22.419], [2.527, 6.637, 23.513], [5.961, 4.19, 18.262], [0.773, 5.344, 23.882], [0.776, 3.973, 22.414], [9.51, 5.221, 19.833], [7.771, 5.346, 23.889], [2.527, 0.367, 19.846], [9.507, 9.159, 18.291], [7.777, 2.539, 23.943], [7.809, 8.012, 16.544], [6.027, 2.859, 22.128], [2.576, 6.918, 18.193], [7.778, 7.788, 23.943], [4.276, 7.785, 23.942], [7.775, 3.976, 22.417], [7.094, 5.172, 14.987], [7.622, 8.228, 18.489], [6.03, 0.398, 19.836], [7.766, 9.502, 20.253], [2.526, 2.857, 22.122], [4.274, 2.536, 23.941], [4.207, 8.144, 18.641], [7.772, 0.097, 23.892], [9.514, 0.138, 21.932], [7.971, 6.6, 19.628], [6.23, 10.488, 14.967], [0.779, 2.535, 23.941], [2.522, 0.133, 21.931], [2.43, 5.557, 19.75], [0.421, 6.612, 19.321], [4.231, 4.224, 20.262], [4.21, 2.957, 18.706], [0.806, 1.514, 19.929], [0.803, 9.455, 20.2], [5.716, 1.676, 18.08], [0.777, 9.223, 22.415], [9.525, 8.111, 22.128], [6.022, 0.136, 21.931], [0.773, 0.094, 23.884], [4.276, 3.974, 22.414], [2.523, 5.382, 21.93], [2.704, 1.657, 18.141], [7.899, 2.28, 16.33], [6.027, 6.637, 23.516], [6.02, 5.386, 21.93], [6.036, 5.549, 19.804], [4.138, 5.253, 15.484], [10.175, 5.448, 15.181], [4.277, 0.094, 23.887], [7.824, 1.441, 19.584], [6.027, 8.11, 22.128], [4.277, 1.54, 20.161], [9.514, 5.386, 21.93], [7.612, 2.877, 18.16], [9.606, 0.217, 19.718], [9.526, 2.861, 22.128], [2.526, 1.388, 23.514], [0.934, 8.27, 18.216], [4.276, 5.343, 23.886], [9.895, 1.2, 17.908], [7.699, 4.165, 20.253], [0.806, 4.232, 20.278], [4.663, 0.81, 10.804], [2.572, 9.521, 18.306], [4.291, 8.358, 16.575], [8.99, 3.692, 14.513], [5.307, 4.37, 13.882], [9.516, 3.906, 18.249], [8.164, 9.372, 13.828], [5.91, 6.95, 18.275], [0.915, 7.966, 16.242], [2.491, 4.202, 18.216], [8.538, 7.006, 14.089], [1.686, 8.867, 14.227], [6.134, 7.857, 14.264], [1.839, 5.556, 15.855], [8.63, 10.47, 15.941], [5.738, 6.717, 16.026], [4.223, 6.662, 20.077], [2.635, 0.445, 15.238], [0.135, 0.347, 14.959], [4.539, 0.146, 16.416]]}, "structure_after_r2SCAN": {"cell_angstrom": [10.5, 10.5, 29.0], "elements": "Si O O O O O O Si O Si O O Si O Si Si O O O O O O O Si O Si Si Si O Si O O Si O Si O O O Si Si O O O O O O Si Si O O O O O O Si Si O O O O O Si Si O O O O Si O Si O Si O Hf Hf O Hf Hf Hf O O Hf Hf O O Hf Hf O Hf O O O O O O O Hf O Hf Hf O O O Hf O O O O O O Hf O O Hf O O O Hf O O O Hf O O O Hf O Hf O O O O O O O Hf Hf O Hf Hf O O O O O O O Nd Dy O O O O O Nd Nd O Nd Nd Dy O O O Nd", "tags": "00010101010100010110011010101001110000010110100111100011001011001011111012222121222122121121212221111221221122111111122222211221112121211221211111111111111111111111", "positions_angstrom": [[4.192, 7.309, 6.178], [10.113, 2.678, 6.855], [5.676, 0.878, 5.057], [5.486, 3.47, 10.576], [7.445, 2.252, 6.562], [6.194, 5.439, 12.196], [2.158, 2.069, 6.333], [5.676, 10.039, 10.792], [2.629, 6.923, 5.951], [0.72, 2.613, 12.109], [1.363, 6.406, 8.279], [5.763, 9.6, 12.343], [7.486, 5.762, 8.513], [6.693, 7.176, 8.4], [5.198, 10.013, 5.876], [8.433, 0.271, 9.707], [8.448, 8.192, 6.312], [7.681, 5.288, 10.03], [8.658, 7.512, 11.265], [10.499, 6.681, 5.911], [5.989, 3.708, 5.189], [2.09, 6.336, 10.829], [0.378, 8.147, 9.987], [3.377, 1.341, 7.129], [0.125, 8.433, 12.61], [1.363, 6.176, 6.651], [1.392, 1.278, 14.676], [5.959, 2.256, 5.939], [4.887, 2.269, 12.838], [1.162, 3.162, 7.015], [6.44, 9.789, 6.897], [10.202, 5.612, 10.234], [0.883, 6.616, 9.786], [9.483, 10.182, 10.817], [8.837, 1.728, 7.159], [5.156, 6.067, 5.819], [8.263, 9.516, 8.715], [6.666, 4.734, 7.559], [5.213, 7.354, 9.017], [2.289, 5.446, 12.165], [4.788, 8.552, 5.272], [3.143, 2.739, 10.7], [4.834, 6.025, 9.84], [4.737, 2.256, 7.039], [7.022, 0.368, 10.455], [1.644, 3.34, 8.57], [6.424, 5.077, 5.965], [6.677, 9.231, 13.606], [9.742, 2.5, 12.672], [1.683, 1.809, 13.18], [1.28, 4.176, 12.264], [8.926, 6.031, 7.829], [8.643, 1.626, 8.767], [3.774, 10.405, 6.545], [4.59, 2.252, 11.261], [8.825, 5.854, 11.055], [4.245, 7.67, 7.776], [7.83, 5.786, 5.464], [5.268, 8.718, 9.94], [1.404, 4.589, 6.328], [2.18, 6.414, 13.485], [9.886, 8.647, 11.182], [8.938, 6.659, 6.319], [8.978, 0.225, 6.547], [1.032, 2.501, 15.742], [2.813, 1.052, 8.626], [3.827, 4.909, 12.066], [2.111, 2.186, 9.615], [0.846, 1.914, 10.616], [5.18, 5.012, 11.053], [8.907, 5.256, 12.527], [8.029, 9.513, 7.105], [5.956, 9.374, 17.938], [9.498, 1.199, 23.113], [4.25, 9.032, 22.012], [0.751, 7.593, 23.536], [5.999, 1.197, 23.113], [0.757, 2.504, 17.838], [9.498, 6.448, 23.112], [4.258, 9.304, 19.874], [2.5, 7.916, 21.719], [7.748, 9.035, 22.015], [2.499, 6.445, 23.109], [5.941, 4.02, 17.892], [0.745, 5.152, 23.478], [0.749, 3.782, 22.01], [9.489, 5.058, 19.428], [7.744, 5.155, 23.485], [2.511, 0.207, 19.452], [9.491, 9.038, 17.931], [7.75, 2.347, 23.539], [7.897, 7.878, 16.215], [5.999, 2.668, 21.724], [2.538, 6.76, 17.814], [7.75, 7.596, 23.54], [4.248, 7.593, 23.538], [7.747, 3.785, 22.013], [7.2, 5.02, 14.869], [7.608, 8.072, 18.121], [6.003, 0.223, 19.436], [7.73, 9.327, 19.873], [2.499, 2.665, 21.718], [4.247, 2.344, 23.538], [4.183, 7.969, 18.232], [7.744, -0.094, 23.488], [9.487, -0.054, 21.528], [7.96, 6.42, 19.226], [6.343, 10.258, 14.843], [0.751, 2.344, 23.537], [2.494, -0.059, 21.527], [2.401, 5.386, 19.359], [0.416, 6.445, 18.981], [4.203, 4.041, 19.875], [4.187, 2.795, 18.309], [0.786, 1.337, 19.577], [0.786, 9.28, 19.821], [5.681, 1.502, 17.672], [0.749, 9.032, 22.011], [9.497, 7.92, 21.724], [5.994, -0.056, 21.528], [0.745, -0.098, 23.48], [4.249, 3.782, 22.01], [2.495, 5.191, 21.526], [2.676, 1.506, 17.787], [7.928, 2.135, 15.97], [5.999, 6.445, 23.112], [5.993, 5.194, 21.526], [6.018, 5.375, 19.398], [4.232, 5.074, 15.26], [10.283, 5.41, 15.114], [4.249, -0.098, 23.483], [7.79, 1.265, 19.191], [6.0, 7.918, 21.724], [4.266, 1.372, 19.775], [9.486, 5.195, 21.527], [7.59, 2.722, 17.779], [9.587, 0.072, 19.338], [9.498, 2.669, 21.724], [2.499, 1.196, 23.11], [0.899, 8.13, 17.878], [4.248, 5.151, 23.482], [9.876, 1.066, 17.561], [7.681, 3.99, 19.868], [0.782, 4.032, 19.868], [4.595, 0.725, 10.685], [2.557, 9.361, 17.929], [4.253, 8.196, 16.171], [9.085, 3.698, 14.427], [5.438, 4.146, 13.728], [9.477, 3.75, 17.863], [8.295, 9.341, 13.584], [5.905, 6.801, 17.903], [0.905, 7.864, 15.924], [2.477, 4.067, 17.818], [8.786, 6.998, 14.014], [1.754, 8.778, 14.028], [6.384, 7.681, 13.931], [1.962, 5.538, 15.652], [8.688, 10.391, 15.631], [5.806, 6.578, 15.648], [4.197, 6.479, 19.669], [2.704, 0.34, 14.958], [0.231, 0.138, 14.714], [4.57, -0.029, 16.1]]}, "notes_on_the_results": {"known_limit": "Where our DFT code holds a lanthanide's 4f shell in the core, it uses pslibrary's PAW files with an added f projector. That projector was set by agreement with VASP, so a repeat in VASP isn't wholly independent. "}, "run_times": ["melt and quench of 2 cells with the learned potential PET-MAD, 64 runs (164 atoms): 2,217 to 6,336 s each on 4 vCPUs (AMD EPYC, Intel Xeon).", "r²SCAN relaxation in our DFT code, 128 runs (164 atoms): 153 to 1,060 s each on 16 vCPUs (AMD EPYC, Intel Xeon).", "HSE06 single point in our DFT code, 4 runs (164 atoms): 430 to 1,171 s each on 16 vCPUs (AMD EPYC, Intel Xeon)."]}